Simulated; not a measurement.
{"formula": "SnGe4Te4Se", "space_group": "R3m", "property": "surface energy and band edges", "of": {"face": "(1 0 -1 7)", "terminations": ["half a plane of Ge, with Te at 0.47 Å and Sn at 0.56 Å beneath it as cut", "half a plane of Ge, with Te at 0.20 Å, Ge at 0.67 Å, Te at 0.86 Å, Ge at 1.34 Å and Te at 1.52 Å beneath it as cut"]}, "method": {"name": "r²SCAN+rVV10 on a slab", "program": "dft"}, "notes": ["The cut leaves half of one plane on each side, and a face that ends in a whole plane can have very different values.", "The cut breaks 9.6 Ge–Te (2.82 to 3.22 Å), 1.2 Ge–Se (3.14 Å) and 1.2 Sn–Se (2.81 Å) bonds per nm², besides 1.2 Sn–Te (3.37 Å) contacts, for the two new faces together.", "The slab's two sides differ, so its energy and stress are their means, and any pair of numbers is in the order of the terminations.", "The slab is bare and stoichiometric. A learned potential (PET-OMat) chose its cut.", "The values leave out spin–orbit coupling.", "The remaining notes are on the crystal's structure and ground state.", "Without spin–orbit coupling, a narrow gap in r²SCAN+rVV10 of a compound of Sb, Te, Hg or Tl can be too wide as well as too narrow."], "caution": "Some of these results are doubtful; see the notes after them.", "structure": {"cell": {"a": 4.179, "c": 54.037}, "sites": [["Sn", "3a", 0, 0, 0], ["Ge", "3a", 0, 0, 0.1965], ["Ge", "3a", 0, 0, 0.3971], ["Ge", "3a", 0, 0, 0.5959], ["Ge", "3a", 0, 0, 0.7969], ["Te", "3a", 0, 0, 0.0909], ["Te", "3a", 0, 0, 0.2897], ["Te", "3a", 0, 0, 0.4907], ["Te", "3a", 0, 0, 0.8902], ["Se", "3a", 0, 0, 0.6934]], "relaxed_in": "r²SCAN+rVV10", "starting_structure": "a calculated one from the Materials Project", "slab": {"atoms": 120, "thickness_A": 19.7, "surface_cell": {"a": 8.36, "b": 20.0, "gamma": 96.0}}}, "values": {"mean_surface_energy_J_per_m2": null, "ionisation_energy_eV": null, "electron_affinity_eV": null}, "ground_state": {"method": "r²SCAN+rVV10", "program": "dft", "energy_above_hull_meV_per_atom": 33, "magnetic_order": "none"}, "notes_on_the_results": {"notes": ["As cut, the slab seems to have an electric field inside, from a polar cut or from charge that passes between its sides, and it wasn't relaxed. Another termination of this face needn't have one. Such a field tilts a slab's levels, and makes its energy depend on its thickness. So its figures are unreliable, and none is given as a value."], "on_the_method": {"known_error": "None applies, since it gives no value."}}, "run_times": {"this_property": ["The learned potential PET-OMat, first guess at the structure, which DFT may not use (10 atoms): 11 s on 4 vCPUs (AMD EPYC).", "The learned potential PET-OMat, screening and relaxations of candidate slabs, 6 runs (at most 128 atoms): from 24 s (1 face) to 3.1 min (14 faces) on 16 vCPUs, summing to 8.5 min.", "r²SCAN+rVV10 single point, 32 runs: from 12 s (20 atoms, 49 k-points, cell with vacuum) to 9.4 min (120 atoms, 21 k-points, cell with vacuum) on 16 vCPUs, summing to 61 min.", "r²SCAN+rVV10 single point, 6 runs: from 11 s (10 atoms, 98 k-points) to 44 s (10 atoms, 140 k-points) on 4 vCPUs (AMD EPYC), summing to 2.6 min.", "r²SCAN+rVV10 single point with band energies, 2 runs (10 atoms, bands at 1 k-point): 5 s (64 k-points) and 6 s (100 k-points) on 4 vCPUs (AMD EPYC).", "HSE06 single point with band energies (10 atoms, 64 k-points, bands at 6 k-points): 65 s on 16 vCPUs (AMD EPYC).", "Together these used 19 vCPU-hours.", "These runs were for 12 cuts of its faces together."]}}